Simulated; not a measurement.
{"formula": "NaCa2IO6", "space_group": "P2_1/c", "property": "point defect", "of": {"defect": "La on Ca's site"}, "method": {"name": "r²SCAN supercell at one k-point, searched from several starting structures in PBEsol, corrected for its size, and set against HSE06's band edges", "program": "VASP 6.6.1, with our DFT code for the band edges and the permittivity, and pydefect 0.10.1 for the correction"}, "notes": ["Charges from +1 to −1 were calculated, in a supercell of 80 atoms whose images lie 11.0 Å apart. There, at one mean-value k-point, away from Γ, VASP relaxed eleven defect structures with PBEsol, and then, with r²SCAN, the best at each charge that the defect held. A relaxation stops, often at its first step in the second functional, once it is predicted to gain under 4 meV more in the first or 8 meV in the second, and that gain is counted. One that runs out of steps may have up to 50 meV left. The size correction (after Kumagai and Oba) uses a static permittivity of 8.8 to 12.4 by axis.", "This La has its usual valence at a charge of +1, so at −1 the last electrons may be trapped on the host's atoms beside it. Only the nearest neighbours are listed, so longer bonds may be left out.", "The remaining notes are on the crystal's structure and ground state.", "The gap in r²SCAN is typically 20 to 30% too narrow, by our tests."], "caution": "Some of these results are doubtful; see the notes after them.", "values": {"stable_charges": null, "transition_levels": null, "formation_energy_with_fermi_level_at_valence_band_top_eV": null, "formation_energy_with_fermi_level_in_mid_gap_eV": null}, "structure": {"cell": {"a": 5.517, "b": 5.797, "c": 9.566, "beta": 124.07}, "sites": [["Na", "2a", 0, 0, 0], ["Ca", "4e", 0.2246, 0.0593, 0.7436], ["I", "2d", 0.5, 0, 0.5], ["O", "4e", 0.1769, 0.1749, 0.4543], ["O", "4e", 0.2636, 0.7333, 0.4276], ["O", "4e", 0.3933, 0.0565, 0.2789]], "relaxed_in": "r²SCAN", "starting_structure": "a calculated one from the Materials Project"}, "ground_state": {"method": "r²SCAN", "program": "our DFT code", "energy_above_hull_meV_per_atom": 0, "magnetic_order": "none"}, "notes_on_the_results": {"notes": ["The band edges are HSE06's, by our DFT code, 4.9 eV apart. Aligned by the mean electrostatic potential, HSE06's valence-band top lies 0.84 eV below r²SCAN's, and its conduction-band bottom 0.38 eV above r²SCAN's, whose gap is 3.66 eV with the supercell's settings. These values leave out spin–orbit coupling, which hardly changes the ground state's gap. Unless it is said below, a deep level stays put while those edges move, so its depth changes by that edge's shift.", "The defect's levels aren't settled, since at a charge of −1 a run didn't finish or didn't settle.", "The study goes on without counting those runs of the defect, so none of the numbers below is settled. As the Fermi level rises through the gap, the defect's charge goes from +1 to −1. (+1/−1) isn't settled: at a charge of 0, the search for a trapped electron found only one that has at most a quarter of its orbital on any one atom, and whose depth this method can't give. Such a carrier can still be a small polaron that one atom shares with its neighbours. By r²SCAN or r²SCAN+rVV10, with the self-interaction taken out, most that we examined had over two thirds of their orbital on seven atoms. Whatever that state's energy, the charges +1 and −1 cross 4.07 eV above the valence-band top and 0.82 eV below the conduction-band bottom, so the donor level is at least that deep. The charge of −1 may not be stable at all, since the state at a charge of 0 may lie lower.", "At a charge of +1, it has 8 O at 2.40 to 2.81 Å, where Ca had 8 O at 2.33 to 2.99 Å. At a charge of −1, it has 8 O at 2.30 to 2.80 Å, where Ca had 7 O at 2.33 to 2.71 Å.", "Formation energy, not settled: 0.28 eV with the Fermi level in mid-gap (−2.17 eV at the valence-band top and 1.09 eV at the conduction-band bottom), with chemical potentials, counted from the elements at 0 K, of −7.82 eV for La and −5.51 eV for Ca, in equilibrium with I₂ gas at 1000 K and 1 bar, solid Na₅IO₆ from the Materials Project, solid CaO from the Materials Project and solid La₂O₃ from the Materials Project. By these energies the crystal can't form from I₂ and O₂ at 1000 K and 1 bar (−1.06 eV for I and −1.10 eV for O), so the growth that needs the least of those gases is taken, whether or not it is the best. Where the energy is below zero, the defect would form until it had moved the Fermi level.", "At a charge of −1 at least one starting structure didn't settle, or rearranged the whole cell, and is left out. Where La has a partly filled d or f shell, its levels are less sure, since r²SCAN misplaces such a shell.", "These further numbers aren't settled. A state at a charge of 0 isn't counted, since a carrier might trap itself more deeply. If it is counted, then by r²SCAN's own states, at +1, 0 and −1, the metastable (+1/0) lies 0.76 eV below the conduction-band bottom. At a charge of 0 the search for a trapped electron found one that is bound by 1.48 eV, but only 23% of it lies on its leading atom. The distortion that traps the electron costs 1.44 eV, so that its light would peak at 1.96 eV."], "on_the_method": {"known_error": "Twenty donors' levels were 0.15 eV from measured ones on average, but the seven deeper than 0.1 eV were 0.4 off and the worst 1.4; formation energies were 0.5 eV off for Schottky and Frenkel pairs, nearly all in halides, and a like calculation of neutral oxygen vacancies was 0.8 eV off."}}, "run_times": {"this_property": ["Our DFT code, r²SCAN single point (20 atoms, 36 k-points): 14 s on 4 vCPUs (Intel Xeon).", "Our DFT code, HSE06 single point with band energies (20 atoms, 24 k-points, bands at 3 k-points): 67 s on 16 vCPUs (Intel Xeon).", "Our DFT code, r²SCAN single point with band energies (20 atoms, 72 k-points, bands at 4 k-points): 19 s on 4 vCPUs (Intel Xeon).", "Our DFT code, r²SCAN DFPT Γ-point phonons, permittivity and Born charges with their ground state (20 atoms, 36 k-points, further k-points of its own for the field's response): 41 s on 16 vCPUs (AMD EPYC).", "pydefect, finite-size charge corrections, 15 runs: 2 to 3 s each on 4 vCPUs (AMD EPYC), summing to 33 s.", "Its runs, timed or not, include those on the perfect crystal, and any on an element, but not those behind its hull of competing phases."]}}